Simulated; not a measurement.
{"formula": "Ti2CuSn", "space_group": "P4/mmm", "property": "Mössbauer parameters", "of": {"nucleus": "119Sn"}, "method": {"name": "r²SCAN", "program": "dft", "known_error": "In our tests its isomer shifts missed 27 measured ones by 0.12 mm/s on average, and its splittings were typically a quarter off, and too large for tin(II)."}, "notes": ["The parameters are for atoms at rest. Velocities are for the γ ray of 23.87 keV. The splitting has the sign of eQVzz, for the excited level's tabulated quadrupole moment Q of −132 mb (Stone, IAEA, INDC(NDS)-0833, 2021).", "The hyperfine field rests on the calculated magnetic order, leaves out its orbital and dipolar parts, and isn't given as a value. At Sb in Pd₂MnSb it was 15% too large (Phys. Rev. C 13, OSTI 7362589).", "The isomer shift is against CaSnO₃ or SnO₂, from the density at the nucleus by a straight line that is fitted to the measured shifts of 27 sites. How well it ranks similar crystals hasn't been tested.", "Spin–orbit coupling is left out, which can move the gradients at and beside Sn. In our tests it moved some heavy elements' by next to nothing, and Bi's in Bi₂Se₃ by over half.", "The gradients are those of the magnetic state, whose order, uneven filling of the orbitals or slight distortion can give a site a gradient or an asymmetry that the structure's symmetry forbids.", "The remaining notes are on the crystal's structure and ground state.", "r²SCAN can give a metal moments that are too large, or that the real one lacks, and can choose the wrong order."], "values": {"sites": {"Sn": {"isomer_shift_mm_per_s": 1.56, "quadrupole_splitting_mm_per_s": 1.0, "Vzz_1e21_V_per_m2": -12.0, "asymmetry": 0, "Vzz_axis": "along c", "contact_hyperfine_field_T": null}}}, "structure": {"cell": {"a": 3.985, "c": 4.202}, "sites": [["Ti", "2e", 0, 0.5, 0.5], ["Cu", "1a", 0, 0, 0], ["Sn", "1c", 0.5, 0.5, 0]], "relaxed_in": "r²SCAN", "starting_structure": "a calculated one from the Alexandria database"}, "ground_state": {"method": "r²SCAN", "program": "dft", "energy_above_hull_meV_per_atom": 36, "magnetic_order": "antiferromagnetic"}, "notes_on_the_results": {"notes": ["At Sn the calculation gives a contact hyperfine field of zero.", "By Löwdin's projections, Sn's valence shell holds 1.41 s and 3.40 p electrons, of which the p orbital along the axis of Vzz holds 1.18 electrons, and the two across it 1.11 each on average. These counts move charge from anions to cations, so they compare only between sites with like neighbours, and to about 0.03 electron. In our tests an imbalance of under 0.2 electron followed the gradient poorly. In a few test crystals an s electron was worth about +3.6 mm/s of shift, and a p electron −0.4."]}, "run_times": {"this_property": ["r²SCAN single point with electric field gradients, 2 runs (8 atoms, spin-polarised): 21 s (1,440 k-points) and 35 s (3,072 k-points) on 16 vCPUs (AMD EPYC).", "r²SCAN single point (8 atoms, 648 k-points, spin-polarised): 31 s on 4 vCPUs (AMD EPYC).", "Together these used 17 vCPU-minutes."]}}